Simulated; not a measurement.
{"film": "Mo3Si", "face": "Mo₃Si(110)", "precursor": "MoO2Br2", "co_reactants": ["SiHCl3", "H2"], "about": "A calculated cycle of thermal atomic layer deposition (ALD), in growth on one face of the film itself, so it says nothing of nucleation on another material. Its values are calculated, and use a measurement only where they say so. The precursor and the process may never have been tried, and volatility wasn't calculated. * marks an adsorbed species, (g) a gas and (s) a solid. Formulas show which atoms are joined, and no multiple bonds.", "caveat": "In rev-vdW-DF2's tests of this slab with Cl, CO and an adatom, a finer k-mesh than the energies' moved an energy of adsorption by up to 0.008 eV (0.5%), a wider cell (where the site was the same) by 0.005 eV (0.3%), and more held layers by 0.05 eV (3.1%), where the percentages are of those energies' mean size.", "series": ["Thermal ALD on Mo₃Si(110) with SiHCl3 and then H2, in which the metal's precursor changes", "Thermal ALD on Mo₃Si(110) from MoO2Br2, in which the co-reactant changes", "Thermal ALD from MoO2Br2 and SiHCl3 and then H2, in which the film or its face changes"], "conditions": "MoO2Br2 at 10 Pa for 2 s, then SiHCl3 at 100 Pa for 10 s, then H2 at 100 Pa for 10 s, each followed by 5 s in vacuum.", "method": {"slab": "The slab was cut from the crystal at rev-vdW-DF2's lattice (a = 4.891 Å), and is 6.7 Å thick, with its lowest 44% of atoms held and Si outermost. In rev-vdW-DF2 it had the lowest surface energy of 15 endings of 5 low-index faces that aren't polar, each in its smallest cell, at chemical potentials midway between those of the film's equilibria with its two neighbouring solids.", "dft": "Plane-wave PAW DFT in our DFT code. Each adsorbed fragment and each step was calculated alone on a slab about 11 to 14 Å wide. Learned potentials proposed poses and paths, and rev-vdW-DF2 gave the structures and the adsorbates' harmonic vibrations. r²SCAN+rVV10, optB88-vdW and RPBE are single points on those. optB88-vdW is close kin to rev-vdW-DF2, so their agreement shows little. RPBE has no dispersion, and can leave a molecule unbound on those structures, which acts as a false barrier to its landing, so its kinetics means little for bulky precursors.", "network": "The steps were listed by rule: the loss of each ligand, the scissions of small fragments, chosen transfers of H and of ligands, and the ways to volatile products. A step outside that list may be faster. A metal complex or silane that any of our cycles doses is taken only in the pose in which it lands, even where a step makes it on the face. Some have a form that is lower by 0.2 to about 2 eV, so such a step can be far too slow.", "rates": "Harmonic transition-state theory, on the adsorbates' own modes less a saddle's lowest, with those under 50 cm⁻¹ raised to that, and ideal gases with their full entropy. There's no tunnelling, and equivalent paths count once. Diffusion and a molecule's landing in its adsorbed state are assumed to have no barrier. An atom joins or leaves a solid, with no barrier, as a bare adatom. On a flat face a lone one usually lies well above the solid, so the last ligand may leave more easily at a real step or island. A metal atom can also do so with one of the face's O, as at a kink, and in a further run with one halogen. Either can give etching, which may or may not be real. Where DFT's layers of a compound film's own elements, or of Al or Zn, gather into islands, atoms also pass straight between those and the solids, which can speed etching as well as growth, though a step's values are a lone adatom's. Other atoms first have to leave theirs.", "simulation": "Our own mean-field rate equations, with 15 sites a nm² and nothing fitted to measurements, ran from the clean face for up to 100 cycles. Residues can go on building up for thousands, so even a growth that isn't marked as still changing may later fall, or stop. By-products never return, one with a metal, Si or B but no C or H leaves no faster than its vapour pressure in that functional allows (where it isn't also a reactant, and the calculated solids and 100 Pa of O2 can make it up; RPBE's is often many powers of ten above the others', and can give false etching), and the face keeps its structure. In a cycle, residues stay on top and block the face, and a solid that their chemical potentials favour is only noted. The precursor was also run by itself, on the steps that all its cycles on this face share, and once more with its metal's carbides, nitrides, oxides and phosphides free to grow and one atomic layer of the film within reach. Any carbon of its own can also become graphite, with no barrier, in a third such run, and in no other. In those three its own O, and its N except on a nitride, are crowded as its other fragments are. No other solid has a surface of its own, so the model can miss the growth of an oxide that ends a real window. The cycles ended sooner only where they repeated exactly, or were very slow to integrate. Any others are marked as still changing if their deposit varied by over 5% plus 0.005 atoms a nm² in the last 30, unless they swing. A swing's mean can depend on the time steps. The metal and each calculated compound of the film's two elements can grow, with no barrier to nucleation or to mixing, though a bare metal atom reaches a compound only through its pure solid, and one atomic layer of the earlier film can react in each cycle, or in the whole of a reactant's run by itself. Many windows rest on that depth. Si or B that nothing takes up stays adsorbed, so its dose limits itself by assumption. Bare foreign adatoms that are under 1e-20 a site name no solid, unless the face also holds islands of them, or bare carbon chains.", "crowding": "A fragment's binding weakens as in DFT's layers of it, or of one with the same two or more atoms other than H, and steeply beyond the densest, which a small cell can make too sharp for a large ligand. Any other, and NH3, is raised by the layer's spreading pressure times its van der Waals footprint, and if it's volatile by at most its binding. Any attraction in DFT's layers is left out, unless single atoms gather into islands. A gas with a calculated vapour pressure counts as volatile above 1e-4 Pa, a sharp switch that can itself start or stop the growth. Only this cycle's own layers lend their curves, so another cycle on this face may crowd the same fragment differently. A molecule that may lie on top of the layer takes almost no room, so one that evaporates slowly can pile up past a layer. A metal complex's saddle is raised as its reactants are, and any other by the mean of its two sides. There are no hydrogen bonds between unlike species, so NH3 and H2O are hindered too much. In 5678 of our rev-vdW-DF2 calculations of a fragment or a saddle in a layer of another, made after this rule was chosen, the mean rise was 0.52 eV, and 0.80 eV by this rule, whose mean error was 0.50 eV (77% of the rises' mean size). 40% of those layers were of O, CO, Cl or F, and 75% on pure metals. A full layer can jam, since a step's products need their whole size in it, which can give a false lack of growth. Growth can be very sensitive to those sizes: making one residue 7% smaller cut one cycle's a hundredfold, and giving fragments that differ only in H their own sizes, in place of one, moved some onsets by over 200 K, in several functionals alike. The model also assumes that H crowds only H, that bare metal atoms crowd only each other, that a co-reactant's own O, N, halogen, Si, B, Al or Zn species crowd only each other (but for O beside a halide or oxide precursor), and that all the rest crowd each other. In DFT's layers those groups do crowd each other. The assumption stands in for a real layer's defects and for reactions on top of it, so the groups' amounts can add up to more than a real face holds. One further run has a single group."}, "checks_against_measurements": ["This model missed our pass mark against published processes (70% of each outcome right, and temperatures within 50 K, better than guessing their median and 75% in order). So did an earlier version, whose cases guided its changes. It ran at its own doses, on flat faces, and is fitted to no case, but wasn't built blind to any. Growth counted, self-limited or not, at any temperature that the paper tried, unless one foreign solid stayed favoured. The figures are rev-vdW-DF2's. Its new cases are too few for a pass. Of 6 processes that grew the metal, it grew it in 3, but all of those are just old cases with one more dose. In 6 that grew an oxide or a nitride, it grew no metal, but nothing else either. For 7 precursors, its temperatures of decomposition were a mean 219 K from the published ones (42% of the absolute temperature; +162 K with its sign), or 120 K (23%; +40 K) if their carbon can become graphite, against 85 K for guessing their median. Many of the published ones are only upper bounds, and one is disputed. On the old cases, which are no test of the changes, it grew the metal in 19 of the 24 that did (RPBE in 4, and rev-vdW-DF2 in 2 if every adsorbate crowds every other), and wrongly in 3 of the 11 that didn't. It was off by 78 K (16%; +58 K) in 18 lowest reported temperatures of growth, against 47 K for guessing, and by 267 K (50%; +255 K) in 8 of decomposition, or 126 K (24%; +37 K) with graphite, against 86 K. Temperatures outside 50 to 650 °C count as those ends, and without graphite 9 of the 15 precursors didn't decompose below 650 °C. Most of the processes that grew the metal burn the ligands of Ru, Rh or Ir, and none confirms the model's growth from a chloride, or of a silicide or an aluminide.", "Against the tabulated enthalpies of 26 whole reactions of 12 precursors (halides, carbonyls and RuO₄), for each molecule of precursor, the mean absolute error was 1.57 eV (47% of the mean size) in rev-vdW-DF2, 1.59 (47%) in r²SCAN+rVV10, 1.94 (57%) in optB88-vdW and 1.76 (52%) in RPBE. Every one was too far uphill in every method, so the methods' spread doesn't show this error. VASP repeated three of them in all but RPBE, and was a further 0.05 to 0.36 eV uphill (2% to 13% of the error). In rev-vdW-DF2, 93 differences between them of over 0.3 eV (5.1 on average) were 15% off, and 95% had the right sign. So rev-vdW-DF2 missed our pass mark (0.5 eV and 15%). For 3 that burn two precursors' ligands, the mean absolute error was 5.53 eV (8.9% of the mean size) in rev-vdW-DF2, 4.46 (7.1%) in r²SCAN+rVV10, 5.67 (9.1%) in optB88-vdW and 4.88 (7.8%) in RPBE. So rev-vdW-DF2 missed our pass mark (the same).", "Against 15 barriers of small molecules on Ru, Rh, Ir and NiAl, derived from measurements (three are those of functionals that match molecular beams, one of them RPBE), the mean absolute error was 0.41 eV (46% of the mean size) in rev-vdW-DF2, 0.50 (55%) in r²SCAN+rVV10, 0.35 (39%) in optB88-vdW and 0.16 (18%) in RPBE. On average rev-vdW-DF2 put the 7 from the gas 0.56 eV (77%) too low, the 5 splittings on the surface 0.29 eV (31%) too low and the 3 recombinations 0.28 eV (22%) too high. In rev-vdW-DF2, 29 differences between them of over 0.2 eV (0.87 on average) were 58% off, and 86% had the right sign. So rev-vdW-DF2 missed our pass mark (0.2 eV and 25%, with differences under 50% off and 85% right in sign). RPBE met it. Trends between faces are barely tested. No measured case had a halogen, a precursor or a large ligand, or was on Mo or a silicide.", "Against 9 binding energies of H, O and small molecules on Ru, Rh and Ir, derived from measurements, the mean absolute error was 0.33 eV (29% of the mean size) in rev-vdW-DF2, 0.49 (43%) in r²SCAN+rVV10, 0.33 (29%) in optB88-vdW and 0.29 (25%) in RPBE. In rev-vdW-DF2, all of them were too strong. RPBE's error is mostly that of NH₃ and two alkanes, which it binds too weakly or not at all. In rev-vdW-DF2, 7 differences between them of over 0.2 eV (0.61 on average) were 25% off, and 100% had the right sign. So rev-vdW-DF2 missed our pass mark (0.2 eV and 25%, with differences under 50% off and 85% right in sign). Trends between faces are barely tested. No measured case had a halogen, a precursor or a large ligand, or was on Mo or a compound."], "this_network": {"fragments": 77, "steps": {"with a saddle": 115, "with no saddle on their lowest proposed path": 6, "with an estimated top": 3, "dropped, since a fragment of theirs falls apart by itself": 2, "left out for want of a value": 1}, "layers": 10, "left_out": ["SiBr* + H* → HBr* + Si*"]}, "how_steps_are_given": "Each functional's list is the reaction energy and the barrier (electronic, in eV), and log10 of the rate constant per second at 200, 300 and 400 °C. All are for the bare face, and count from reactants that lie apart, so crowding changes them. A rate is the constant times each reactant's coverage, and a landing's is for one site at its dose's pressure. The bonds and the prefactor are rev-vdW-DF2's, and the prefactor goes with the electronic barrier at 300 °C. The lists of fastest steps rank only scissions, chosen transfers and desorption, and not additions or most other reverse steps, which may be faster.", "cycle": {"simulation": "rev-vdW-DF2's at 325 °C", "outcome": "self-limited growth, off the film's composition, with solid SiO2 favoured; a dose converts or removes nearly all of the main solid within reach, so the amounts may depend on that assumed depth", "its mean cycle's balance for each Mo atom, to two figures, without traces but with side reactions, which an endless supply of gas can make huge": "0.13 Mo3Si(s) + 2.2 MoO2Br2(g) + 23 SiHCl3(g) → 0.094 Mo5Si3(s) + 0.91 MoSi2(s) + 1.1 MoOBr3(g) + 0.084 MoO2Cl2(g) + 0.21 SiBr2Cl2(g) + 0.13 SiBrCl3(g) + 9 SiCl4(g) + 0.076 SiCl3OH(g) + 0.21 SiBr2(g) + 12 SiCl2(g) + 3.9 H2(g) + 9.5 HCl(g) + 3 H2O(g)", "doubt": "For its gases to leave at 325 °C, the model's crowding has to weaken their binding: MoOBr3's by at least 1.1 eV. On a real face they may stay, or react in another way.", "route": "One closed route along that cycle's net flows, for one unit of MoSi2. Others run beside it, so its net reaction needn't be the balance.", "net": {"reaction": "3 MoO2Br2(g) + 4 SiHCl3(g) + 4 H2(g) → MoSi2(s) + 2 MoOBr3(g) + 2 SiCl4(g) + 4 HCl(g) + 4 H2O(g)", "electronic energy, and free energy at 200, 300 and 400 °C with each gas at 1 bar, in eV": {"rev-vdW-DF2": [2.07, 1.88, 1.7, 1.54], "r²SCAN+rVV10": [1.52, 1.33, 1.15, 0.98], "optB88-vdW": [2.96, 2.76, 2.59, 2.42], "RPBE": [2.46, 2.27, 2.09, 1.93]}, "agreement": "The functionals agree on the sign at 300 °C, where they differ by up to 1.44 eV, or 76% of its mean size.", "by_other_methods": {"about": "Enthalpy at 298 K, partly from measurement. The gases and the solid's free atoms are in each method, in Gaussians, with rev-vdW-DF2's vibrations. The atoms condense by their elements' measured enthalpies of sublimation (CRC Handbook, 2000), and a compound forms from its elements in rev-vdW-DF2. It has no spin–orbit coupling, whose lowering of a heavy atom would put deposition further downhill. No rate or simulation uses it. Against the tabulated enthalpies of 12 reductions of gaseous halides and oxides by H₂, the mean absolute error was 0.46 eV (20% of the mean size) in ωB97M-V, 0.55 (23%) in ωB97M(2) and 0.35 (15%) in CCSD(T). So ωB97M-V missed our pass mark (0.5 eV and 15%). On the 26 reactions by which the slabs' methods were checked, the mean absolute error was 0.72 eV (21% of the mean size) in ωB97M-V, 0.85 (25%) in ωB97M(2) and 0.32 (9.4%) in CCSD(T). On the 3 that burn ligands, the mean absolute error was 1.68 eV (2.7% of the mean size) in ωB97M-V, 1.68 (2.7%) in ωB97M(2) and 0.32 (2.1%) in CCSD(T) (on the 1 that gave a value). No scored case had Rh or Ir.", "enthalpy_at_25_°C_eV": {"CCSD(T)": 0.51, "ωB97M-V": -0.31, "ωB97M(2)": 1.32}}}, "doses": [{"dose": "MoO2Br2", "sum": "3/7 MoSi2(s) + 3 MoO2Br2(g) → 2/7 Mo5Si3(s) + 2 MoOBr3(g) + 4 O*", "steps": [{"step": "MoO2Br2(g) → MoO2Br2*", "times": "3", "rev-vdW-DF2": [-3.38, 0.0, 3.7, 3.6, 3.6], "r²SCAN+rVV10": [-3.62, 0.0, 3.7, 3.6, 3.6], "optB88-vdW": [-3.34, 0.0, 3.7, 3.6, 3.6], "RPBE": [-1.33, 0.0, 3.7, 3.6, 3.6]}, {"step": "MoO2Br2* → MoOBr2* + O*", "times": "2", "rev-vdW-DF2": [0.08, 0.77, 5.3, 6.7, 7.7], "r²SCAN+rVV10": [0.15, 0.82, 4.7, 6.2, 7.3], "optB88-vdW": [0.08, 5.4, 6.8, 7.8], "RPBE": [0.0, 0.71, 5.9, 7.2, 8.1], "bonds_at_the_saddle": "Mo–O 2.70 Å", "log10_prefactor": 13.4}, {"step": "MoO2Br2* → MoO2Br* + Br*", "rev-vdW-DF2": [0.05, 0.5, 8.0, 8.9, 9.5], "r²SCAN+rVV10": [0.08, 0.57, 7.2, 8.3, 9.0], "optB88-vdW": [0.06, 0.48, 8.2, 9.0, 9.7], "RPBE": [-0.27, 0.26, 10.5, 10.9, 11.3], "bonds_at_the_saddle": "Mo–Br 4.01 Å", "log10_prefactor": 13.3}, {"step": "MoO2Br* → MoO2* + Br*", "rev-vdW-DF2": [-0.12, 5.0, 6.4, 7.4], "r²SCAN+rVV10": [-0.05, 0.87, 3.9, 5.5, 6.6], "optB88-vdW": [-0.12, 0.75, 5.1, 6.5, 7.5], "RPBE": [-0.31, 0.6, 6.7, 7.8, 8.6], "bonds_at_the_saddle": "Mo–Br 3.27 Å", "log10_prefactor": 13.1}, {"step": "MoOBr2* + Br* → MoOBr3*", "times": "2", "note": "Its lowest proposed path had no saddle. Any further barrier is the height of a pose on that path over the lowest one.", "rev-vdW-DF2": [0.24, 0.27, 9.4, 9.9, 10.3], "r²SCAN+rVV10": [0.21, 0.26, 9.5, 10.0, 10.3], "optB88-vdW": [0.22, 0.22, 9.9, 10.3, 10.6], "RPBE": [0.4, 0.4, 8.0, 8.8, 9.4], "log10_prefactor": 12.3}, {"step": "MoOBr3* → MoOBr3(g)", "times": "2", "rev-vdW-DF2": [3.6, 3.6, -17.9, -11.4, -6.8], "r²SCAN+rVV10": [3.63, 3.63, -18.2, -11.7, -7.1], "optB88-vdW": [3.53, 3.53, -17.1, -10.7, -6.3], "RPBE": [1.49, 1.49, 4.6, 7.2, 9.0], "log10_prefactor": 20.3}, {"step": "MoO2* → MoO* + O*", "rev-vdW-DF2": [0.81, 1.22, 0.1, 2.4, 3.9], "r²SCAN+rVV10": [0.9, 1.28, -0.5, 1.9, 3.5], "optB88-vdW": [0.82, 1.21, 0.2, 2.4, 4.0], "RPBE": [0.94, 1.32, -1.0, 1.4, 3.1], "bonds_at_the_saddle": "Mo–O 2.89 Å", "log10_prefactor": 13.1}, {"step": "MoO* → Mo(s) + O*, as at a kink, with no saddle by assumption", "reaction_energy_eV": {"rev-vdW-DF2": -0.57, "r²SCAN+rVV10": -0.6, "optB88-vdW": -0.57, "RPBE": -0.37}}, {"step": "5/7 MoSi2(s) → 1/7 Mo5Si3(s) + Si*", "times": "2", "reaction_energy_eV": {"rev-vdW-DF2": 0.2, "r²SCAN+rVV10": 0.25, "optB88-vdW": 0.17, "RPBE": 0.26}}, {"step": "1/2 Mo(s) + Si* → 1/2 MoSi2(s)", "times": "2", "reaction_energy_eV": {"rev-vdW-DF2": -0.33, "r²SCAN+rVV10": -0.4, "optB88-vdW": -0.3, "RPBE": -0.4}}]}, {"dose": "SiHCl3", "sum": "2/7 Mo5Si3(s) + 4 SiHCl3(g) → 10/7 MoSi2(s) + 2 SiCl4(g) + 4 HCl(g)", "steps": [{"step": "SiHCl3(g) → SiHCl3*", "times": "4", "rev-vdW-DF2": [-0.49, 0.0, 4.8, 4.8, 4.8], "r²SCAN+rVV10": [-0.52, 0.0, 4.8, 4.8, 4.8], "optB88-vdW": [-0.56, 0.0, 4.8, 4.8, 4.8], "RPBE": [0.21, 0.21, -0.8, -0.2, 0.3]}, {"step": "SiHCl3* → SiCl3* + H*", "times": "4", "rev-vdW-DF2": [-0.91, 0.0, 12.1, 12.1, 12.1], "r²SCAN+rVV10": [-0.84, 0.0, 12.2, 12.2, 12.2], "optB88-vdW": [-0.79, 0.02, 11.9, 11.9, 11.9], "RPBE": [-0.56, 0.09, 11.1, 11.3, 11.4], "bonds_at_the_saddle": "Si–H 1.53 Å", "log10_prefactor": 12.1}, {"step": "SiCl3* → SiCl2* + Cl*", "times": "2", "rev-vdW-DF2": [0.09, 0.33, 9.5, 10.1, 10.6], "r²SCAN+rVV10": [0.09, 0.42, 8.7, 9.4, 10.0], "optB88-vdW": [0.14, 0.35, 9.3, 10.0, 10.4], "RPBE": [0.15, 0.45, 8.3, 9.2, 9.7], "bonds_at_the_saddle": "Si–Cl 3.01 Å", "log10_prefactor": 13.1}, {"step": "SiCl2* → SiCl* + Cl*", "times": "2", "rev-vdW-DF2": [0.01, 0.42, 8.3, 9.1, 9.6], "r²SCAN+rVV10": [-0.02, 0.46, 7.8, 8.7, 9.3], "optB88-vdW": [0.05, 0.44, 8.1, 8.9, 9.5], "RPBE": [-0.03, 0.31, 9.5, 10.0, 10.4], "bonds_at_the_saddle": "Cl–Si 2.25 Å", "log10_prefactor": 12.7}, {"step": "SiCl* → Cl* + Si*", "times": "2", "rev-vdW-DF2": [-0.14, 0.24, 10.0, 10.4, 10.7], "r²SCAN+rVV10": [-0.07, 0.36, 8.7, 9.3, 9.8], "optB88-vdW": [-0.07, 0.27, 9.6, 10.1, 10.5], "RPBE": [0.12, 0.39, 8.4, 9.1, 9.6], "bonds_at_the_saddle": "Si–Cl 2.30 Å", "log10_prefactor": 12.5}, {"step": "SiCl3* + Cl* → SiCl4*", "times": "2", "note": "Its top is the highest of several saddles.", "rev-vdW-DF2": [1.21, 1.47, -3.3, -0.5, 1.4], "r²SCAN+rVV10": [1.04, 1.39, -2.5, 0.1, 2.0], "optB88-vdW": [1.14, 1.47, -3.3, -0.5, 1.4], "RPBE": [0.78, 1.41, -2.6, 0.0, 1.9], "bonds_at_the_saddle": "Si–Cl 2.14 Å", "log10_prefactor": 12.4}, {"step": "SiCl4* → SiCl4(g)", "times": "2", "rev-vdW-DF2": [0.43, 0.43, 11.7, 12.3, 12.7], "r²SCAN+rVV10": [0.47, 0.47, 11.3, 11.9, 12.4], "optB88-vdW": [0.54, 0.54, 10.6, 11.3, 11.9], "RPBE": [-0.3, 0.0, 13.0, 13.1, 13.1], "log10_prefactor": 16.1}, {"step": "1/7 Mo5Si3(s) + Si* → 5/7 MoSi2(s)", "times": "2", "reaction_energy_eV": {"rev-vdW-DF2": -0.2, "r²SCAN+rVV10": -0.25, "optB88-vdW": -0.17, "RPBE": -0.26}}, {"step": "Cl* + H* → HCl*", "times": "4", "rev-vdW-DF2": [0.87, 0.92, 4.7, 6.5, 7.7], "r²SCAN+rVV10": [0.9, 0.96, 4.3, 6.1, 7.4], "optB88-vdW": [0.83, 0.88, 5.1, 6.8, 8.0], "RPBE": [0.72, 0.74, 6.5, 8.0, 9.1], "bonds_at_the_saddle": "Cl–H 1.33 Å", "log10_prefactor": 14.6}, {"step": "HCl* → HCl(g)", "times": "4", "rev-vdW-DF2": [0.29, 0.29, 11.6, 12.0, 12.2], "r²SCAN+rVV10": [0.32, 0.32, 11.2, 11.7, 12.0], "optB88-vdW": [0.3, 0.3, 11.5, 11.9, 12.2], "RPBE": [-0.12, 0.0, 13.0, 13.1, 13.1], "log10_prefactor": 14.5}]}, {"dose": "H2", "sum": "4 H2(g) + 4 O* → 4 H2O(g)", "steps": [{"step": "H2(g) → H2*", "times": "4", "rev-vdW-DF2": [-0.38, 0.0, 5.8, 5.7, 5.7], "r²SCAN+rVV10": [-0.45, 0.0, 5.8, 5.7, 5.7], "optB88-vdW": [-0.32, 0.0, 5.8, 5.7, 5.7], "RPBE": [-0.16, 0.0, 4.8, 4.7, 4.7]}, {"step": "H2* + O* → OH* + H*", "times": "4", "rev-vdW-DF2": [0.16, 0.51, 7.7, 8.6, 9.2], "r²SCAN+rVV10": [0.08, 0.5, 7.8, 8.6, 9.2], "optB88-vdW": [0.2, 0.52, 7.6, 8.5, 9.1], "RPBE": [-0.05, 0.49, 7.9, 8.7, 9.3], "bonds_at_the_saddle": "H–H 0.95 Å, H–O 1.37 Å", "log10_prefactor": 13.0}, {"step": "2 OH* → H2O* + O*", "times": "4", "rev-vdW-DF2": [0.32, 0.32, 8.4, 9.1, 9.6], "r²SCAN+rVV10": [0.36, 0.36, 8.0, 8.7, 9.3], "optB88-vdW": [0.35, 0.35, 8.1, 8.8, 9.4], "RPBE": [0.6, 0.6, 5.4, 6.6, 7.5], "bonds_at_the_saddle": "O–H 1.22 Å, H–O 1.22 Å", "log10_prefactor": 11.9}, {"step": "H2O* → H2O(g)", "times": "4", "rev-vdW-DF2": [0.6, 0.6, 9.9, 10.8, 11.4], "r²SCAN+rVV10": [0.7, 0.7, 8.9, 10.0, 10.7], "optB88-vdW": [0.6, 0.6, 9.8, 10.8, 11.4], "RPBE": [0.2, 0.2, 13.0, 13.1, 13.1], "log10_prefactor": 16.1}, {"step": "H* + O* → OH*", "times": "4", "rev-vdW-DF2": [-0.04, 0.97, 3.9, 5.6, 6.8], "r²SCAN+rVV10": [-0.08, 1.03, 3.3, 5.1, 6.4], "optB88-vdW": [-0.07, 0.99, 3.7, 5.5, 6.7], "RPBE": [-0.34, 0.9, 4.6, 6.2, 7.3], "bonds_at_the_saddle": "O–H 1.38 Å", "log10_prefactor": 14.1}]}]}, "competing_reactions": {"fastest_steps_of_each_reactant_and_ligand": {"MoO2Br2*": [{"step": "MoO2Br2* → MoO2Br* + Br*", "values": "as above"}, {"step": "MoO2Br2* → MoOBr2* + O*", "values": "as above"}, {"step": "MoO2Br2* + Si* → MoO2Br* + SiBr*", "rev-vdW-DF2": [0.32, 1.0, 1.9, 3.8, 5.1], "r²SCAN+rVV10": [0.29, 0.94, 2.6, 4.3, 5.5], "optB88-vdW": [0.26, 1.01, 1.8, 3.7, 5.0], "RPBE": [-0.28, 4.4, 5.8, 6.8], "bonds_at_the_saddle": "Mo–Br 4.40 Å, Br–Si 2.31 Å", "log10_prefactor": 12.5}, {"step": "MoO2Br2* → MoO2Br2(g)", "rev-vdW-DF2": [3.38, 3.38, -16.5, -10.4, -6.2], "r²SCAN+rVV10": [3.62, 3.62, -19.1, -12.5, -8.0], "optB88-vdW": [3.34, 3.34, -16.1, -10.1, -5.9], "RPBE": [1.33, 1.33, 5.3, 7.6, 9.2], "log10_prefactor": 19.3}], "SiHCl3*": [{"step": "SiHCl3* → SiCl3* + H*", "values": "as above"}, {"step": "SiHCl3* → SiHCl2* + Cl*", "note": "Its top is the highest of several saddles.", "rev-vdW-DF2": [-1.01, 0.01, 12.0, 12.0, 12.0], "r²SCAN+rVV10": [-0.93, 0.0, 12.0, 12.0, 12.0], "optB88-vdW": [-0.89, 0.02, 11.8, 11.8, 11.9], "RPBE": [0.08, 11.1, 11.3, 11.4], "bonds_at_the_saddle": "Si–Cl 2.04 Å", "log10_prefactor": 12.0}, {"step": "SiHCl3* → SiHCl3(g)", "rev-vdW-DF2": [0.49, 0.49, 11.2, 12.0, 12.5], "r²SCAN+rVV10": [0.52, 0.52, 10.9, 11.7, 12.2], "optB88-vdW": [0.56, 0.56, 10.5, 11.3, 11.9], "RPBE": [-0.21, 0.0, 13.0, 13.1, 13.1], "log10_prefactor": 16.2}], "H2*": [{"step": "H2* → H2(g)", "rev-vdW-DF2": [0.38, 0.38, 11.6, 12.2, 12.5], "r²SCAN+rVV10": [0.45, 0.45, 10.9, 11.5, 12.0], "optB88-vdW": [0.32, 0.32, 12.2, 12.6, 12.9], "RPBE": [0.16, 0.16, 13.0, 13.1, 13.1], "log10_prefactor": 15.5}, {"step": "H2* → 2 H*", "rev-vdW-DF2": [0.2, 0.24, 10.7, 11.1, 11.3], "r²SCAN+rVV10": [0.16, 0.26, 11.1, 11.4, 11.6], "optB88-vdW": [0.27, 0.27, 9.9, 10.4, 10.7], "RPBE": [0.3, 0.3, 9.7, 10.2, 10.6], "bonds_at_the_saddle": "H–H 1.39 Å", "log10_prefactor": 13.2}, {"step": "H2* + O* → OH* + H*", "values": "as above"}]}, "the_precursor_alone": {"about": "One dose and purge of the precursor on the clean face at 400 °C, in rev-vdW-DF2's simulation.", "gases_given_off_less_taken_up_per_nm2": {"MoO2Br2(g)": -10, "MoOBr3(g)": 6.9, "SiBr4(g)": 0.027, "MoBr4(g)": 0.017}, "left_on_each_nm2": {"O*": 14, "SiO*": 0.15}, "one_of_its_routes": "MoO2Br2(g) → 1/3 Mo(s) + 2/3 MoOBr3(g) + 4/3 O*", "steps": [{"step": "MoO2Br2(g) → MoO2Br2*", "values": "as above"}, {"step": "MoO2Br2* → MoOBr2* + O*", "times": "2/3", "values": "as above"}, {"step": "MoO2Br2* → MoO2Br* + Br*", "times": "1/3", "values": "as above"}, {"step": "MoO2Br* → MoOBr* + O*", "times": "1/3", "rev-vdW-DF2": [0.16, 0.79, 4.8, 6.2, 7.3], "r²SCAN+rVV10": [0.15, 0.81, 4.6, 6.1, 7.2], "optB88-vdW": [0.14, 5.1, 6.5, 7.5], "RPBE": [0.07, 0.67, 6.1, 7.3, 8.2], "bonds_at_the_saddle": "Mo–O 2.67 Å", "log10_prefactor": 13.2}, {"step": "MoOBr* → MoO* + Br*", "times": "1/3", "rev-vdW-DF2": [0.54, 0.61, 5.9, 7.1, 7.9], "r²SCAN+rVV10": [0.69, 0.78, 4.1, 5.5, 6.5], "optB88-vdW": [0.56, 0.61, 5.9, 7.0, 7.8], "RPBE": [0.56, 0.66, 5.4, 6.6, 7.5], "bonds_at_the_saddle": "Mo–Br 4.08 Å", "log10_prefactor": 12.4}, {"step": "MoOBr2* + Br* → MoOBr3*", "times": "2/3", "values": "as above"}, {"step": "MoOBr3* → MoOBr3(g)", "times": "2/3", "values": "as above"}, {"step": "MoO* → Mo(s) + O*, as at a kink, with no saddle by assumption", "times": "1/3", "values": "as above"}]}, "by_thermodynamics": {"about": "Each reactant's most favourable overall reaction by itself or with the film, whatever its rate, among the calculated solids and this network's gases, by rev-vdW-DF2's free energy at 300 °C.", "MoO2Br2": {"reaction": "Mo3Si(s) + MoO2Br2(g) → MoBr2(s) + SiO2(s) + 3 Mo(s)", "electronic energy, and free energy at 200, 300 and 400 °C with each gas at 1 bar, in eV": {"rev-vdW-DF2": [-3.7, -2.48, -2.25, -2.02], "r²SCAN+rVV10": [-4.28, -3.05, -2.82, -2.59], "optB88-vdW": [-4.12, -2.89, -2.66, -2.43], "RPBE": [-2.05, -0.83, -0.59, -0.36]}, "agreement": "The functionals agree on the sign at 300 °C, where they differ by up to 2.23 eV, or 107% of its mean size."}, "SiHCl3": {"reaction": "5/16 Mo3Si(s) + SiHCl3(g) → 3/16 Mo5Si3(s) + 3/4 SiCl4(g) + 1/2 H2(g)", "electronic energy, and free energy at 200, 300 and 400 °C with each gas at 1 bar, in eV": {"rev-vdW-DF2": [-0.18, -0.26, -0.27, -0.28], "r²SCAN+rVV10": [-0.19, -0.27, -0.28, -0.29], "optB88-vdW": [-0.14, -0.21, -0.22, -0.23], "RPBE": [-0.11, -0.18, -0.2, -0.21]}, "agreement": "The functionals agree on the sign at 300 °C, where they differ by up to 0.08 eV, or 33% of its mean size."}, "H2": "none"}, "decomposition_in_the_gas": {"method": "Single points in Gaussian bases in our DFT code, on PBE0-D3(BJ) structures, for the single steps that a search with the learned potential OrbMol-v2 found likeliest. Saddles have transition-state theory's rates, and bonds that break without one a ceiling, from rejoining at every collision. The rates are for 10 Pa of the vapour in 100 Pa of N2, and are forward ones alone, so less is lost where the products rejoin. Surfaces, chains and routes of several steps aren't counted, and can be far faster. Against 5 measured rates of silanes' and aluminium alkyls' eliminations at high pressure, the rates were off by a mean factor of 18.1 in ωB97M-V, 19.8 in PBE0-D3(BJ) and 86.0 in r²SCAN-D4. As free-energy barriers, in ωB97M-V, 8 differences between them of over 0.2 eV (0.68 on average) were 29% off, and 100% had the right sign. So ωB97M-V missed our pass mark (tenfold, with differences under 50% off and 85% right in sign). No transition metal's rate was checked, nor the slowing at low pressure. These rates aren't in the simulation.", "MoO2Br2": {"fastest_at_400_°C": "MoO2Br2 → MoO2Br + Br", "log10 of a ceiling on the calculated channels' forward rate per second at 200, 300 and 400 °C": {"ωB97M-V": [-20.3, -14.4, -10.3], "PBE0-D3(BJ)": [-22.4, -16.1, -11.7], "r²SCAN-D4": [-24.1, -17.5, -12.9], "ωB97M(2)": [-22.9, -16.5, -12.0], "CCSD(T)": [-22.0, -15.8, -11.5]}}, "SiHCl3": {"fastest_at_400_°C": "SiHCl3 → SiCl2 + HCl", "log10 of the calculated channels' forward rate per second at 200, 300 and 400 °C": {"ωB97M-V": [-18.0, -12.5, -8.6], "PBE0-D3(BJ)": [-16.2, -11.0, -7.4], "r²SCAN-D4": [-15.6, -10.5, -7.0], "ωB97M(2)": [-18.8, -13.1, -9.2], "CCSD(T)": [-18.4, -12.8, -8.9]}}, "H2": {"fastest_at_400_°C": "H2 → 2 H", "log10 of a ceiling on the calculated channels' forward rate per second at 200, 300 and 400 °C": {"ωB97M-V": [-39.8, -31.6, -25.8], "PBE0-D3(BJ)": [-38.0, -30.1, -24.5], "r²SCAN-D4": [-39.4, -31.3, -25.6], "ωB97M(2)": [-39.8, -31.6, -25.8], "CCSD(T)": [-40.2, -31.9, -26.1]}}}}, "simulated_growth": {"about": "Simulated every 25 °C. Growth is the metal's atoms a nm² in the last cycle, and counts from 0.15. It's unlimited, as in chemical vapour deposition, if it's over 30 or if a dose of the precursor by itself still deposits over a quarter as much after 200 to 1,900 s of it, on the shared steps, which lack any traps or routes that this cycle's add. That deposit may then still be changing, by tenfold or more. What one reactant deposits otherwise is named at about that share, and etching is a net loss of the metal. Such rates assume an endless supply of gas. Self-limited growth needn't be saturated, since the cycle may clear the residues that stop a reactant by itself. A window is where growth is self-limited, the metal's share of the deposit is within 9 at.% of the film's, the precursor doesn't go on depositing with its residues, and no foreign solid is named. One is named only if it's favoured at the end of every dose (in unlimited growth, of the precursor's), among the elements and the incomplete set of compounds, nearly all binary, that were calculated. The face also has to hold over one atom a nm² of each of its foreign elements, even if only in whole ligands, so a solid may be favoured within a window too. Of several, the one that gains most for each of its atoms is named, though another may be more stable. All four functionals put every checked deposition from a halide, a carbonyl or RuO4 too far uphill, by about half of its enthalpy's mean size, so a lack of growth, or etching, may be false even where they agree.", "doubt": "SiO leaves as fast as its vapour pressure in the model allows at 550 to 650 °C in rev-vdW-DF2; 550 to 650 °C in optB88-vdW; 425 to 500 °C in RPBE. That rate is an upper bound, and the pressure can be several powers of ten off, so any etching, onset or end of growth there is unsure. At 325 to 400 °C in rev-vdW-DF2; 350 to 400 °C in optB88-vdW the cycles don't settle, but swing, and their mean is given. Such swings need the model's uniform layer, and may not be real. In rev-vdW-DF2 at 325 to 400 °C a dose converts or removes nearly all of the main solid in the one layer within reach, so with a deeper reach it might go on. Near or below the simulated amounts of O*, DFT's layers rebuild the face or react, so their saturation is unsure, and a real face may go on reacting.", "rev-vdW-DF2": {"outcomes": {"50 to 200 °C": "no growth of Mo3Si, with solid SiO2 favoured", "225 to 300 °C": "self-limited growth, off the film's composition, with solid SiO2 favoured", "325 to 475 °C": "self-limited growth, off the film's composition, with solid SiO2 favoured; a dose converts or removes nearly all of the main solid within reach, so the amounts may depend on that assumed depth", "500 to 650 °C": "self-limited growth, off the film's composition; a dose converts or removes nearly all of the main solid within reach, so the amounts may depend on that assumed depth"}, "°C": [100, 150, 200, 250, 300, 350, 400], "Mo in a cycle": [0, 0.0052, 0.077, 0.27, 0.72, 2.2, 3.4], "Si in a cycle": [0.0082, 0.01, 0.15, 0.51, 0.49, 4.1, 5.8], "Mo from the precursor alone": [0.0074, 0, 0, 0, -0.015, 0, 0], "still_changing_in_the_last_cycle": "125 °C", "where_the_layer_swings_from_cycle_to_cycle_so_that_the_last_ones'_mean_is_given": "300 to 425 °C", "at_200_°C_where_the_cycles_give_no_growth": {"left_on_each_nm2": {"O*": 14, "SiO*": 5.9}, "most_limiting_step": "2 OH* → H2O* + O*, in the dose and purge of H2. Its barrier on the bare face is 0.32 eV. Made ten times faster both ways, it raises the growth a few cycles later from 0.077 to 0.28, the most of 19 tried that pile up no residue. Over the last 20 of 200 more cycles the mean growth is 0.28 with that haste, and 0.077 without."}}, "r²SCAN+rVV10": {"outcomes": {"50 to 275 °C": "no growth of Mo3Si, with solid SiO2 favoured", "300 to 425 °C": "self-limited growth, off the film's composition, with solid SiO2 favoured", "450 to 500 °C": "self-limited growth, off the film's composition, with solid SiO2 favoured; a dose converts or removes nearly all of the main solid within reach, so the amounts may depend on that assumed depth", "525 °C": "self-limited growth, off the film's composition, with solid SiO2 favoured", "550 to 600 °C": "self-limited growth, off the film's composition", "625 to 650 °C": "self-limited growth, off the film's composition; a dose converts or removes nearly all of the main solid within reach, so the amounts may depend on that assumed depth"}, "°C": [100, 150, 200, 250, 300, 350, 400], "Mo in a cycle": [0, 0, 0.0086, 0.061, 0.24, 2.4], "Si in a cycle": [0.057, 0, 0.017, 0.12, 0.48, 1.5, 4.8], "Mo from the precursor alone": [0, 0.021, 0, 0, 0, 0, 0], "still_changing_in_the_last_cycle": "100 °C", "earlier_cycles_that_did_grow_where_the_last_doesn't,_if_ten_or_more": {"150 °C": 10}, "where_the_layer_swings_from_cycle_to_cycle_so_that_the_last_ones'_mean_is_given": "475 to 500 °C", "at_275_°C_where_the_cycles_give_no_growth": {"left_on_each_nm2": {"O*": 14, "SiO*": 5.9}, "most_limiting_step": "2 OH* → H2O* + O*, in the dose and purge of H2. Its barrier on the bare face is 0.36 eV. Made ten times faster both ways, it raises the growth a few cycles later from 0.13 to 0.84, the most of 17 tried that pile up no residue. Over the last 20 of 200 more cycles the mean growth is 0.84 with that haste, and 0.13 without."}}, "optB88-vdW": {"outcomes": {"50 to 250 °C": "no growth of Mo3Si, with solid SiO2 favoured", "275 °C": "self-limited growth, off the film's composition, with solid SiO2 favoured", "300 °C": "self-limited growth, with solid SiO2 favoured", "325 to 375 °C": "self-limited growth, off the film's composition, with solid SiO2 favoured", "400 to 550 °C": "self-limited growth, off the film's composition, with solid SiO2 favoured; a dose converts or removes nearly all of the main solid within reach, so the amounts may depend on that assumed depth", "575 °C": "self-limited growth, with solid SiO2 favoured; a dose converts or removes nearly all of the main solid within reach, so the amounts may depend on that assumed depth", "600 to 650 °C": "self-limited growth; a dose converts or removes nearly all of the main solid within reach, so the amounts may depend on that assumed depth"}, "°C": [100, 150, 200, 250, 300, 350, 400], "Mo in a cycle": [0, 0.013, 0.013, 0.086, 0.26, 0.66, 1.1], "Si in a cycle": [0, 0.038, 0.024, 0.048, 0.13, 1.6, 3.3], "Mo from the precursor alone": [0.0074, 0, 0, 0, 0, 0, 0], "still_changing_in_the_last_cycle": "75 and 150 to 175 °C", "where_the_layer_swings_from_cycle_to_cycle_so_that_the_last_ones'_mean_is_given": "350 to 400 °C", "at_250_°C_where_the_cycles_give_no_growth": {"left_on_each_nm2": {"O*": 14, "SiO*": 5.9}, "most_limiting_step": "2 OH* → H2O* + O*, in the dose and purge of H2. Its barrier on the bare face is 0.35 eV. Made ten times faster both ways, it raises the growth a few cycles later from 0.086 to 0.28, the most of 25 tried that pile up no residue. Over the last 20 of 200 more cycles the mean growth is 0.28 with that haste, and 0.086 without."}}, "RPBE": {"outcomes": {"50 to 250 °C": "no growth of Mo3Si, with solid SiO2 favoured", "275 to 375 °C": "self-limited growth, off the film's composition, with solid SiO2 favoured", "400 °C": "no growth of Mo3Si, with solid SiO2 favoured", "425 to 475 °C": "etching", "500 °C": "etching; a dose converts or removes nearly all of the main solid within reach, so the amounts may depend on that assumed depth", "525 to 550 °C": "etching", "575 to 650 °C": "etching; a dose converts or removes nearly all of the main solid within reach, so the amounts may depend on that assumed depth"}, "°C": [100, 150, 200, 250, 300, 350, 400], "Mo in a cycle": [0, 0.0087, 0.024, 0.11, 0.34, 0.46, 0.072], "Si in a cycle": [0, 0.0054, 0.016, 0.079, 0.3, 0.4, 0.068], "Mo from the precursor alone": [0, 0, 0, 0, 0, 0, -0.029], "at_250_°C_where_the_cycles_give_no_growth": {"left_on_each_nm2": {"O*": 10, "SiO*": 3.2, "MoO2*": 0.62, "Si*": 0.096}, "most_limiting_step": "H2* + O* → OH* + H*, in the dose and purge of H2. Its barrier on the bare face is 0.49 eV. Made ten times faster both ways, it raises the growth a few cycles later from 0.11 to 0.3, the most of 14 tried that pile up no residue. Over the last 20 of 200 more cycles the mean growth is 0.28 with that haste, and 0.11 without."}}, "rev-vdW-DF2, if every adsorbate crowds every other": {"50 to 275 °C": "no growth of Mo3Si, with solid SiO2 favoured", "300 to 425 °C": "self-limited growth, off the film's composition, with solid SiO2 favoured", "450 to 575 °C": "self-limited growth, off the film's composition", "600 to 625 °C": "self-limited growth; a dose converts or removes nearly all of the main solid within reach, so the amounts may depend on that assumed depth", "650 °C": "self-limited growth, off the film's composition; a dose converts or removes nearly all of the main solid within reach, so the amounts may depend on that assumed depth"}, "rev-vdW-DF2, if a metal atom can join or leave the film with one halogen, as at a kink": {"50 to 200 °C": "no growth of Mo3Si, with solid SiO2 favoured", "225 to 300 °C": "self-limited growth, off the film's composition, with solid SiO2 favoured", "325 to 475 °C": "self-limited growth, off the film's composition, with solid SiO2 favoured; a dose converts or removes nearly all of the main solid within reach, so the amounts may depend on that assumed depth", "500 to 650 °C": "self-limited growth, off the film's composition; a dose converts or removes nearly all of the main solid within reach, so the amounts may depend on that assumed depth"}}, "one_simulated_cycle": {"about": "The mean of the last 34 of the 100 cycles, which swing, of rev-vdW-DF2's simulation at 325 °C, on each nm². Only the largest amounts are given.", "doses": [{"dose": "MoO2Br2", "gases_given_off_less_taken_up": {"MoO2Br2(g)": -3.0, "MoOBr3(g)": 1.5, "SiBr2(g)": 0.23}, "left_after_its_purge": {"O*": 14, "SiO*": 5.3, "SiBr3*": 0.34}, "change_in_solids": {"MoSi2(s)": -2.0, "Mo5Si3(s)": 0.47, "Mo3Si(s)": 0.39}}, {"dose": "SiHCl3", "gases_given_off_less_taken_up": {"SiHCl3(g)": -32, "SiCl2(g)": 16, "SiCl4(g)": 12, "HCl(g)": 12, "H2(g)": 10, "SiBr2Cl2(g)": 0.29, "SiBrCl3(g)": 0.18}, "left_after_its_purge": {"O*": 14, "SiO*": 5.4, "Cl*": 0.71}, "change_in_solids": {"MoSi2(s)": 2.0, "Mo3Si(s)": -0.53, "Mo5Si3(s)": -0.12}}, {"dose": "H2", "gases_given_off_less_taken_up": {"H2(g)": -4.6, "H2O(g)": 4.2, "HCl(g)": 0.71}, "left_after_its_purge": {"O*": 12, "SiO*": 2.9, "Si*": 0.74}, "change_in_solids": {"MoSi2(s)": 1.2, "Mo5Si3(s)": -0.22, "Mo3Si(s)": -0.033}}]}, "simulated_window_up_to_400_°C": {"rev-vdW-DF2": "none", "r²SCAN+rVV10": "none", "optB88-vdW": "none", "RPBE": "none", "agreement": "No functional has one.", "rev-vdW-DF2, if every adsorbate crowds every other": "none", "rev-vdW-DF2, if the steps whose tops weren't found have no barrier": "none", "rev-vdW-DF2, if a metal atom can join or leave the film with one halogen, as at a kink": "none", "self-limited growth, without the window's other conditions": {"rev-vdW-DF2": "225 to 400 °C", "r²SCAN+rVV10": "300 to 400 °C", "optB88-vdW": "275 to 400 °C", "RPBE": "275 to 375 °C"}}}